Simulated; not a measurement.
{"formula": "Sc2ZrPtO", "space_group": "P4/mmm", "property": "optical response and colour of a metal", "method": {"name": "r²SCAN", "program": "dft", "known_error": "In our tests on 21 metals, its reflectance near 633 nm missed the measured one by 4 percentage points in the median, but by 19 to 28 in copper, TiN and AuAl₂, and in an earlier test by 38 in VN."}, "notes": ["The spectrum is that of independent particles, without local fields or spin–orbit coupling. The free electrons' damping isn't calculated, but taken as 0.1 eV. The transitions between bands are smeared by 0.1 eV, and their lifetimes, which would smooth peaks and dips, are left out.", "A reflectance is a flat surface's at normal incidence, and the colour is that of its mirror reflection in daylight. They and ε are means over polarisations. The film is free-standing and has that mean ε, and the sunlight is AM1.5G. The sphere is far smaller than the wavelength, and a value for a range is a mean over photon energy. The dip is the lowest clear local minimum from 390 to 750 nm, and its place is only rough.", "The lowest plasmon is taken as the first energy at which ε₁ rises through zero with an ε₂ under 2, or under 5 if that zero is sharp. The strongest peak of energy loss can lie far higher. Over 8 eV ε₁ often grazes zero, so the plasmon can be many eV wide, and another zero could have counted. Its energy hasn't been tested against measurement."], "structure": {"cell": {"a": 4.29, "c": 4.428}, "sites": [["Sc", "2e", 0, 0.5, 0.5], ["Zr", "1a", 0, 0, 0], ["Pt", "1c", 0.5, 0.5, 0], ["O", "1b", 0, 0, 0.5]], "relaxed_in": "r²SCAN", "starting_structure": "a calculated one from the Alexandria database"}, "values": {"unscreened_plasma_energy_of_free_electrons_eV": 4.02, "least_unscreened_plasma_energy_over_polarisations_eV": 3.62, "polarisation_of_plasmon_and_onset": "across c", "lowest_plasmon_eV": 9.42, "interband_onset_eV": null, "reflectance_percent": {"450 nm": 47, "550 nm": 55, "633 nm": 48, "650 nm": 49}, "permittivity_at_633_nm": {"ε1": 1.4, "ε2": 15}, "dip_in_reflectance": {"wavelength_nm": 620, "reflectance_percent": 47}, "interband_ε2": {"0.5 eV": 35, "0.75 eV": 26, "1 eV": 23, "1.25 eV": 23, "1.5 eV": 19, "2 eV": 15, "3 eV": 6.0, "5 eV": 9.1}, "colour_CIELAB": {"L*": 78, "a*": -8, "b*": 5, "C*": 10}, "sunlight_absorbed_by_an_opaque_piece_percent": 46, "daylight_through_a_10_nm_film_percent": 26, "width_of_hyperbolic_range_eV": 0.0, "absorption_of_a_small_sphere_in_water_um2_per_um3": {"400 to 700 nm": 24, "700 to 1350 nm": 6.7}, "mean_interband_ε2_from_800_to_2500_nm": 24}, "ground_state": {"method": "r²SCAN", "program": "dft", "energy_above_hull_meV_per_atom": 118, "magnetic_order": "none"}, "notes_on_the_results": {"notes": ["The free electrons' plasma energy is 4.02 eV (4.2 across c and 3.6 along c). The plasmon is given for light polarised across c, where the crystal conducts best. That polarisation's ε₁ first rises through zero at 1.93 eV, but with an ε₂ of 15 that is too damped to count as a plasmon. The lowest zero that is sharp, or has little loss, is the plasmon at 9.42 eV.", "Up to 8 eV, the mean ε₂ of the transitions between bands has a local peak of 12 at 4.0 eV. For light polarised across c, the ε₂ of the transitions between bands is already over 1 at 0.3 eV, the lowest energy that is looked at, so no onset is given. A clear window, in which it stays under 1 just above the plasmon, is looked for only where the plasmon lies under 5 eV.", "Between 0.5 and 5 eV, a small sphere of it in water absorbs with its most prominent peak at 3.04 eV, where its cross-section for each volume is 44 μm² per μm³ and ε is −1.1 + 6.0i for the polarisation that absorbs most. By 5 eV that cross-section has risen further, to 53. The sphere's plasmon needs ε₁ near −3.5 and a small ε₂.", "From 4.01 eV to 4.82 eV, ε₁ is negative for one polarisation and positive for another, and that is the widest of several such stretches. But to count as hyperbolic it has to be larger in size than ε₂ in both, and no such range is 0.05 eV wide. Within that stretch it comes nearest at 4.12 eV, where ε is 3.1 + 11i across c and −1.3 + 11i along c."]}, "run_times": {"this_property": ["r²SCAN single point with independent-particle optics (5 atoms, 686 k-points, 76 bands, k·p interpolation between the k-points): 64 s on 4 vCPUs (Intel Xeon)."]}}